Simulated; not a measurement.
{"formula": "LiBa4Ga5Se12", "space_group": "P-42_1c", "property": "the band gap in LAK, TASK, mTASK or HLE17, semilocal stand-ins for a hybrid", "method": {"name": "a meta-GGA made for gaps, starting from the crystal as relaxed in r²SCAN+rVV10", "program": "VASP 6.6.1", "settings": {"functional": "mTASK"}, "run_in": "mTASK", "in_general": "Each meta-GGA is self-consistent on the ground state's structure and magnetic order, without spin–orbit coupling. Against measured gaps, our mean signed errors for s–p semiconductors and for insulators over 4.5 eV were: TASK +0.1 and −0.5 eV, mTASK +0.4 and +0.5, LAK −0.2 and −2.4, HLE17 −0.3 and −1.7, and r²SCAN −0.6 and −2.5. All were low for oxides with empty d shells, and TASK averaged −0.7 in oxides and fluorides. VASP gives the levels, and our own scripts find the band edges. Any check in GPAW calls Libxc through a wrapper of our own for LAK and HLE17, and makes some of its PAW files afresh."}, "values": {"band_gap_in_mTASK_in_eV": 3.45, "excess_of_the_least_direct_gap_over_the_band_gap_in_mTASK_in_eV": 0.04}, "structure": {"cell": {"a": 13.612, "c": 6.525}, "sites": [["Li", "2a", 0, 0, 0], ["Ba", "8e", 0.0209, 0.3062, 0.0498], ["Ga", "2b", 0, 0, 0.5], ["Ga", "8e", 0.1431, 0.7557, 0.5527], ["Se", "8e", 0.0136, 0.6418, 0.5485], ["Se", "8e", 0.095, 0.9032, 0.7355], ["Se", "8e", 0.197, 0.7938, 0.2099]], "relaxed_in": "r²SCAN+rVV10", "starting_structure": "a measured one from the Crystallography Open Database"}, "notes_on_the_results": {"notes": ["Band gap in mTASK, by VASP, on the structure that r²SCAN+rVV10 gave: 3.45 eV, indirect, from Γ to a point near k = (0, 0, 0.29). At their nearest, the two edges' k-points lie 0.28 Å⁻¹ apart. The least direct gap is 3.49 eV, at Γ. Here k is in the reciprocal axes of the conventional cell.", "Band gap in r²SCAN+rVV10 itself, by our DFT code in the ground state: 2.43 eV, direct, at Γ."]}, "run_times": {"this_calculation": ["VASP, mTASK ground state and band-edge search (44 atoms, 8 k-points): 94 min on 16 vCPUs (AMD EPYC)."]}}